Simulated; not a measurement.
{"material": "amorphous Ga₅₇In₄₃ oxide", "family": "amorphous oxide semiconductors", "design": {"base": "Ga", "second": "In", "second_percent": 43, "third": null, "third_percent": 0, "fourth": null, "fourth_percent": 0}, "nominal_atomic_percent": {"Ga": 22.8, "In": 17.2, "O": 60.0}, "method": "One cell of this glass, which learned potentials quenched from the melt and DFT then relaxed. One cell's values scatter about the glass's. Springs kept the hot anions from pairing. So fast a quench leaves more disorder than a real glass has, and the composition may really crystallise or unmix. VASP then calculated the cells in r²SCAN+rVV10 at one k-point, without spin. A cell counts as relaxed if no force is over 0.15 eV/Å. A learned potential proposes how the ions follow a strain or a field, and directions in which it slides are pinned. That can leave one cell's modulus a fifth too high. The moduli are Voigt's averages, an upper bound. Neighbours are counted within 1.32 times the cation's usual distance to its three nearest anions, and their means are over the cations. The mean bond length averages each kind of bond's median. The formation energy is from the elements' crystals and molecules, whose runs had their own cutoff and k-meshes, with no correction. The electrons' responses are plain r²SCAN's. ε∞ is from our DFT code, by perturbation theory on a 3×3×3 mesh, with the cells as VASP had relaxed them. The ions' part of κ is VASP's, with Born charges from a finite field at one k-point. The spectrum is VASP's, of independent electrons on a 3×3×3 mesh, with the empty bands raised by HSE06's shift. Tauc's line is fitted where α is 30,000 to 200,000 per cm, and no gap is given where it ends well below the cells' lowest transitions. The index is at 633 nm, from our DFT code's ε∞, with that spectrum's dispersion.", "check_against_measurements": {"summary": "Against measurements on dense films and bulk glasses of oxides and oxynitrides, this method's mean error, and its root-mean-square error in a change, were: density 1% low and 5% (45 cases); Young's modulus 18% low and 21% (29 cases); index 1% high and 3% (34 cases); dielectric constant κ 3% low and 37% (76 cases); Tauc gap 13% low and 23% (31 cases, and 1 with no value). Over amorphous materials of all sorts, they were 1% high and 2% for 50 bond lengths, and 1% high and 13% for 53 coordination numbers. No formation energy or thermal conductivity was compared. Those cases had ε∞ from VASP's finite field at one k-point, so the index and κ with our DFT code's ε∞ haven't been compared with measurements.", "properties": {"density": {"bar": "met", "least_change_taken_as_resolved": "12%"}, "Young's modulus": {"bar": "missed, with an error in a change of 21% (23% among films), against a bar of 11% and 64% for predicting no change", "least_change_taken_as_resolved": "26%"}, "refractive index": {"bar": "missed, with an error in a change of 4.1% among films, against a bar of 3.5% and 19% for predicting no change", "least_change_taken_as_resolved": "7%"}, "dielectric constant κ": {"bar": "missed, with an error in a change of 37% (45% among films), against a bar of 15% and 90% for predicting no change", "least_change_taken_as_resolved": "57%"}, "mean bond length": {"bar": "missed, with an error in a change of 2.7% among films, against a bar of 2% and 22% for predicting no change", "least_change_taken_as_resolved": "4%"}, "mean coordination number": {"bar": "missed, with an error in a change of 13% (15% among films), against a bar of 10% and 69% for predicting no change", "least_change_taken_as_resolved": "17%"}}}, "atoms_in_the_cell": {"Ga": 23, "In": 17, "O": 60}, "density_g_per_cm3": 6.035, "youngs_modulus_gpa": 114.953, "mean_coordination": 5.025, "mean_bond_length_angstrom": 2.013, "formation_energy_ev_per_atom": -1.919, "static_dielectric_constant": 13.726, "refractive_index": 2.044, "bulk_modulus_gpa": 104.784, "shear_modulus_gpa": 43.637, "electronic_dielectric_constant": 4.005, "hse06_gap_between_levels_at_gamma_ev": 2.845, "failures": [], "structure_from_the_learned_potential": {"cubic_cell_side_angstrom": 10.786, "positions_angstrom": {"Ga": [[0.509, 0.296, 5.217], [7.241, 9.418, 2.797], [5.677, 1.771, 9.77], [3.037, 4.319, 3.039], [0.069, 3.212, 6.973], [2.749, 0.478, 7.899], [4.93, 9.636, 0.308], [7.749, 4.261, 6.035], [10.002, 7.384, 0.157], [6.913, 7.115, 10.637], [6.197, 4.422, 8.544], [0.287, 7.717, 5.028], [7.951, 2.866, 1.289], [0.919, 4.609, 0.475], [9.184, 5.079, 8.962], [1.735, 9.093, 10.325], [6.818, 7.038, 5.305], [10.284, 2.367, 10.142], [1.23, 6.579, 2.611], [10.481, 0.246, 7.8], [2.819, 2.429, 5.263], [9.146, 8.046, 8.082], [5.681, 4.48, 0.827]], "In": [[8.387, 9.76, 5.724], [8.527, 5.98, 2.938], [10.543, 9.781, 2.388], [8.261, 10.288, 10.407], [0.622, 2.358, 2.66], [2.623, 1.264, 0.368], [8.432, 1.625, 3.851], [3.451, 9.114, 5.632], [1.398, 6.578, 7.606], [3.746, 6.564, 9.886], [4.239, 5.796, 5.871], [2.817, 9.935, 2.698], [4.954, 1.862, 2.902], [5.923, 8.975, 7.915], [2.998, 3.782, 8.63], [4.841, 7.274, 2.667], [5.996, 1.404, 6.395]], "O": [[5.189, 7.784, 6.286], [1.052, 4.495, 7.792], [9.986, 4.186, 10.345], [6.986, 10.58, 7.15], [10.751, 1.955, 8.427], [6.169, 2.563, 8.157], [5.414, 6.351, 0.791], [3.221, 8.899, 0.697], [9.97, 6.749, 9.181], [7.435, 5.55, 9.383], [4.342, 8.995, 3.732], [6.107, 10.78, 10.097], [4.461, 3.7, 1.972], [6.046, 8.798, 1.528], [1.28, 8.44, 2.941], [2.382, 4.953, 10.265], [8.433, 7.029, 1.023], [2.125, 7.746, 9.17], [6.937, 1.718, 2.374], [9.629, 0.614, 6.2], [7.334, 4.608, 1.819], [2.256, 10.654, 4.646], [3.843, 2.025, 9.692], [7.584, 7.883, 3.774], [10.539, 6.433, 3.757], [0.498, 6.373, 0.923], [9.394, 3.037, 2.513], [1.342, 0.316, 1.723], [3.011, 2.199, 7.18], [7.77, 8.009, 6.773], [4.166, 10.253, 7.279], [6.192, 4.984, 6.793], [8.609, 9.932, 1.672], [3.042, 6.192, 2.681], [8.127, 5.657, 4.977], [0.827, 2.367, 5.499], [4.239, 0.425, 1.487], [9.149, 4.116, 7.339], [9.548, 9.815, 8.702], [7.286, 10.616, 4.21], [8.857, 1.502, 0.014], [2.664, 2.345, 3.303], [1.253, 4.4, 2.35], [2.105, 7.438, 5.684], [10.359, 0.796, 3.599], [7.74, 8.386, 9.529], [1.011, 2.617, 0.4], [6.564, 3.02, 10.773], [4.601, 1.686, 4.942], [10.475, 7.501, 6.81], [3.162, 4.285, 4.937], [5.509, 6.122, 4.249], [1.259, 10.541, 7.003], [5.179, 8.148, 9.696], [2.036, 10.77, 9.572], [7.483, 2.589, 5.409], [3.425, 5.741, 7.765], [0.016, 9.038, 0.263], [10.231, 9.312, 4.678], [4.844, 4.676, 9.718]]}}, "structure_relaxed_by_dft": {"cubic_cell_side_angstrom": 10.751, "positions_angstrom": {"Ga": [[0.51, 0.301, 5.196], [7.191, 9.391, 2.816], [5.669, 1.75, 9.698], [3.044, 4.304, 3.01], [0.054, 3.199, 6.924], [2.768, 0.517, 7.91], [4.911, 9.604, 0.302], [7.685, 4.22, 6.015], [9.945, 7.36, 0.153], [6.879, 7.099, 10.632], [6.174, 4.416, 8.498], [0.328, 7.706, 4.984], [7.935, 2.857, 1.27], [0.899, 4.605, 0.474], [9.144, 5.049, 8.93], [1.704, 9.075, 10.311], [6.795, 6.979, 5.32], [10.268, 2.352, 10.11], [1.23, 6.533, 2.606], [10.482, 0.247, 7.788], [2.811, 2.412, 5.221], [9.127, 8.009, 8.053], [5.653, 4.453, 0.786]], "In": [[8.378, 9.732, 5.735], [8.499, 5.915, 2.94], [10.499, 9.746, 2.393], [8.257, 10.243, 10.388], [0.609, 2.368, 2.672], [2.627, 1.288, 0.389], [8.393, 1.618, 3.843], [3.466, 9.129, 5.63], [1.375, 6.567, 7.598], [3.72, 6.554, 9.873], [4.147, 5.845, 5.831], [2.816, 9.885, 2.687], [4.959, 1.842, 2.879], [5.931, 8.953, 7.91], [2.979, 3.785, 8.584], [4.858, 7.248, 2.67], [5.942, 1.33, 6.369]], "O": [[5.157, 7.796, 6.272], [1.019, 4.491, 7.764], [9.925, 4.168, 10.343], [7.019, 10.548, 7.172], [0.028, 1.96, 8.403], [6.139, 2.556, 8.082], [5.372, 6.325, 0.788], [3.202, 8.833, 0.708], [9.972, 6.708, 9.139], [7.403, 5.546, 9.361], [4.364, 8.985, 3.724], [6.1, 10.725, 10.034], [4.428, 3.648, 1.911], [6.044, 8.75, 1.501], [1.268, 8.4, 2.982], [2.368, 4.935, 10.23], [8.402, 6.98, 1.05], [2.106, 7.74, 9.143], [6.929, 1.672, 2.338], [9.611, 0.652, 6.196], [7.282, 4.581, 1.817], [2.264, 10.634, 4.621], [3.82, 1.985, 9.614], [7.532, 7.839, 3.769], [10.496, 6.399, 3.752], [0.523, 6.39, 0.898], [9.358, 3.074, 2.528], [1.338, 0.286, 1.705], [2.981, 2.221, 7.138], [7.738, 7.965, 6.764], [4.22, 10.302, 7.258], [6.157, 5.024, 6.759], [8.564, 9.911, 1.695], [3.057, 6.183, 2.676], [8.126, 5.614, 4.972], [0.817, 2.376, 5.432], [4.244, 0.405, 1.461], [9.088, 4.059, 7.323], [9.536, 9.775, 8.672], [7.232, 10.586, 4.241], [8.843, 1.487, 0.028], [2.652, 2.325, 3.252], [1.239, 4.415, 2.359], [2.147, 7.414, 5.668], [10.313, 0.801, 3.575], [7.744, 8.347, 9.522], [1.013, 2.618, 0.428], [6.564, 3.0, 10.697], [4.574, 1.65, 4.903], [10.448, 7.49, 6.761], [3.15, 4.27, 4.907], [5.481, 6.073, 4.247], [1.297, 10.501, 6.977], [5.157, 8.124, 9.661], [2.014, 0.001, 9.561], [7.395, 2.561, 5.368], [3.399, 5.74, 7.747], [10.725, 9.029, 0.275], [10.196, 9.303, 4.676], [4.815, 4.652, 9.679]]}}, "run_times": ["r²SCAN response to a field in our DFT code, 4 runs (100 atoms): 26 to 33 s each on one H100."]}